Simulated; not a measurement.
{"formula": "MgCu4Al3", "space_group": "P4/mmm", "property": "plasma frequency and Fermi velocity", "method": {"name": "r²SCAN", "program": "The DFT code and BoltzTraP2 26.3.1", "known_error": "In our tests on 28 metals, its plasma frequencies missed the measured ones by 13% in the median and were mostly too high, most of all in the magnets Fe and FeSn, at 1.7 and 2.6 times the measured."}, "notes": ["BoltzTraP2 interpolated the bands from 450 irreducible k-points. The sums over the Fermi surface are at 300 K, without spin–orbit coupling. The plasma frequency is Drude's, unscreened. All electrons are taken to have one mean free path λ, which isn't calculated. Correlations that make electrons heavier are left out."], "structure": {"cell": {"a": 4.195, "c": 6.061}, "sites": [["Mg", "1a", 0, 0, 0], ["Cu", "4i", 0, 0.5, 0.2608], ["Al", "1b", 0, 0, 0.5], ["Al", "1c", 0.5, 0.5, 0], ["Al", "1d", 0.5, 0.5, 0.5]], "relaxed_in": "r²SCAN", "starting_structure": "a calculated one from the Alexandria database"}, "values": {"plasma_frequency_eV": 6.83, "rms_fermi_velocity_1e5_m_per_s": 10.4, "resistivity_times_mean_free_path_1e-16_ohm_m2": 11.8, "lowest_plasma_frequency_eV": 6.82, "highest_plasma_frequency_eV": 6.83, "resistivity_times_mean_free_path_along_best_axis_1e-16_ohm_m2": 11.7, "resistivity_times_mean_free_path_along_worst_axis_1e-16_ohm_m2": 11.8}, "ground_state": {"method": "r²SCAN", "program": "dft", "energy_above_hull_meV_per_atom": 58, "magnetic_order": "none"}, "notes_on_the_results": {"notes": ["The plasma frequency is 6.82 eV in the ab plane and 6.83 along c, with a root mean square of 6.83. On their own k-mesh, these sums have 0.22 states per eV and atom at the Fermi level.", "The resistivity times λ is 11.8 × 10⁻¹⁶ Ω m² in the ab plane and 11.7 along c, with a harmonic mean of 11.8.", "The remaining notes are on the crystal's structure and ground state.", "The crystal's relaxation began in space group Pmma with 16 atoms in the primitive cell, and ended within 0.03 Å of the higher symmetry of space group P4/mmm."]}, "run_times": {"this_property": ["r²SCAN single point with band energies, 2 runs (8 atoms, 392 k-points): 18 s (bands at 75 k-points) and 21 s (bands at 189 k-points) on 4 vCPUs (Intel Xeon).", "r²SCAN single point with band energies, 3 runs (8 atoms, 392 k-points): from 6 s (bands at 320 k-points) to 12 s (bands at 450 k-points) on 16 vCPUs, summing to 24 s.", "BoltzTraP2, band interpolation and Boltzmann transport, 3 runs (8 atoms, 7 bands): from 9 s (450 irreducible k-points) to 13 s (189 irreducible k-points) on 4 vCPUs (AMD EPYC), summing to 34 s.", "Together these used 11 vCPU-minutes."]}}